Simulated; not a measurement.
{"material": "amorphous Zr₆₃Al₂₂Si₈Hf₇ oxide", "nominal_atomic_percent": {"Al": 7.61, "Hf": 2.42, "O": 65.4, "Si": 2.77, "Zr": 21.8}, "how_its_cells_were_made": "The learned potential PET-MAD-S 1.6 cooled 6 melts of about 101 atoms (starting temperature 3500 to 4200 K) at 76 to 91 K/ps, with its pressure corrected to DFT's, to 45% of their starting temperature, and then to 300 K in a few ps. VASP, in r²SCAN+rVV10 without spin, then relaxed each glass's atoms and volume at 0 K. Springs kept the hot anions from pairing. So fast a quench leaves more disorder than a real glass has, and the composition may really crystallise or unmix.", "cell": "Number 6 of 6. One cell's values scatter about the glass's.", "atoms_in_the_cell": {"Al": 8, "Hf": 2, "O": 66, "Si": 3, "Zr": 22}, "structure": {"method": "A learned potential's quench, last relaxed in r²SCAN+rVV10 by our DFT code.", "cubic_cell_side_angstrom": 10.705, "positions_angstrom": {"Al": [[3.54, 6.67, 9.84], [4.18, 10.18, 3.82], [5.69, 2.43, 7.95], [0.47, 6.99, 4.43], [7.72, 2.41, 3.12], [0.47, 2.18, 3.52], [9.16, 0.24, 3.87], [9.68, 4.69, 2.82]], "Hf": [[8.49, 7.8, 2.72], [9.29, 8.83, 10.39]], "O": [[7.95, 4.23, 2.77], [2.26, 2.59, 4.12], [4.01, 8.49, 3.21], [3.51, 8.52, 9.37], [0.59, 5.82, 5.95], [8.98, 2.02, 10.38], [6.97, 2.49, 4.75], [2.18, 6.04, 0.42], [7.65, 7.26, 4.62], [4.7, 3.42, 3.07], [5.71, 3.99, 7.12], [7.41, 0.48, 3.28], [7.4, 9.09, 1.21], [0.28, 0.44, 4.07], [6.57, 6.36, 6.66], [9.83, 6.37, 3.4], [3.4, 9.94, 5.55], [4.33, 7.21, 0.69], [7.67, 7.81, 9.65], [5.08, 1.59, 6.48], [10.7, 3.83, 3.97], [3.87, 2.53, 8.61], [1.25, 2.97, 9.76], [4.33, 6.04, 3.09], [1.85, 8.94, 7.33], [0.76, 0.69, 6.59], [9.54, 9.38, 3.13], [0.15, 8.25, 5.71], [10.14, 10.36, 0.73], [5.8, 9.47, 4.55], [1.94, 0.34, 0.49], [6.88, 2.35, 1.49], [8.62, 0.23, 5.62], [6.25, 10.68, 10.01], [9.41, 1.86, 3.01], [6.57, 7.0, 2.4], [6.01, 9.75, 7.46], [0.22, 8.4, 9.32], [3.97, 4.87, 9.58], [9.31, 6.74, 7.56], [4.72, 1.18, 4.15], [1.35, 8.39, 3.55], [8.51, 10.06, 8.7], [9.99, 4.36, 1.04], [8.61, 4.83, 5.78], [1.76, 5.94, 3.64], [6.19, 5.17, 4.52], [2.55, 0.02, 3.2], [0.44, 0.62, 9.03], [3.69, 4.64, 5.7], [5.45, 6.74, 8.97], [4.71, 0.18, 1.89], [0.34, 5.46, 8.76], [3.04, 0.15, 8.35], [3.83, 2.86, 0.66], [9.59, 2.61, 7.52], [5.99, 3.04, 9.69], [1.27, 3.46, 6.83], [4.33, 7.43, 6.14], [6.64, 5.32, 0.5], [1.81, 8.56, 0.97], [1.19, 2.17, 1.9], [2.71, 6.47, 8.12], [9.39, 7.37, 0.98], [7.16, 1.29, 7.83], [8.4, 4.56, 8.97]], "Si": [[6.93, 10.54, 8.57], [4.35, 3.36, 9.95], [7.45, 5.83, 5.38]], "Zr": [[6.24, 7.39, 0.38], [6.51, 0.29, 1.32], [3.96, 9.14, 7.41], [0.16, 1.57, 0.21], [2.77, 7.15, 2.25], [7.84, 3.57, 10.67], [4.5, 5.69, 7.35], [10.02, 4.5, 7.2], [1.9, 9.68, 9.72], [0.7, 7.29, 7.56], [5.89, 4.91, 2.42], [0.97, 9.9, 2.18], [1.41, 9.87, 5.38], [3.38, 1.84, 2.4], [7.59, 6.3, 8.38], [9.55, 0.74, 7.43], [1.83, 4.36, 5.01], [6.49, 0.48, 5.39], [0.82, 4.81, 10.5], [1.89, 1.85, 8.04], [5.34, 7.44, 4.32], [5.06, 3.14, 5.12]]}}, "density": {"method": "The volume that VASP's r²SCAN+rVV10 gave after the learned potential's quench.", "known_error": "It was 4% from the measured density (root mean square) in 45 oxide glasses and dense films.", "g_per_cm3": 5.04}, "thermal_conductivity": {"method": "Calculated by the harmonic theory of Allen and Feldman, in r²SCAN+rVV10 without spin, by our plane-wave PAW DFT code. That relaxed the cell's atoms again at its volume, to 0.003 eV/Å, and found its force constants by perturbation theory, at 500 eV and Γ. They were interpolated to 4×4×4 wavevectors, with the long-ranged forces of the Born charges. A mode's diffusivity sums its couplings to the others by the heat flux, and we gave that sum's delta function a Gaussian's standard deviation of 1.2 meV, which is four spacings of the lower half of the modes. The modes have Bose–Einstein statistics, and the structure is frozen at every temperature. Anharmonicity, the long free paths of sound waves, any electrons' heat and a film's interfaces are left out.", "known_error": "It usually reads low, and it failed its check on films. For about 55 bulk oxide glasses at room temperature, it gave a median 0.8 of the measured value, and 0.65 to 1.1 for eight in ten. About a quarter of those were measured as diffusivities, which we multiplied by our own heat capacities. For 19 oxide and nitride films the median was 0.8 too, but that range was 0.5 to 1.6, and it predicted the changes between one laboratory's films no better than assuming none. In–Zn and In–Ga–Zn oxides read 0.45 to 0.75, and no oxide of Hf or Zr could be checked. Other temperatures are nearly unchecked, and the cold values can be much lower still, as Si₃N₄'s was at 100 K.", "at_300_k_w_per_m_k": 1.0, "along_x_y_and_z_at_300_k_w_per_m_k": [0.96, 1.06, 0.978], "by_temperature_w_per_m_k": {"100 K": 0.461, "150 K": 0.666, "200 K": 0.816, "250 K": 0.923, "300 K": 1.0, "400 K": 1.1, "500 K": 1.15, "600 K": 1.18}}, "dielectric_response": {"method": "Perturbation theory in r²SCAN+rVV10 by our DFT code, on a shifted 2×2×2 mesh, with the ions' part from the harmonic modes at Γ. One soft mode can dominate that part in a cell.", "known_error": "These weren't themselves checked against measurements. In 356 oxide cells both constants were a median 2% above those of a method in VASP, whose static constant erred by about 25% against measured oxides. That one was 1.6 to 1.8 times too high for five of nine films with much La or Zr, and only 0.4 to 0.6 of the four highest measured constants, those of Nb₂O₅, SrTa₂O₆, LaLuO₃ and a bismuth borate.", "electronic_dielectric_constant": 4.13, "static_dielectric_constant": 19.5, "mean_born_charges_e": {"Al": 3.02, "Hf": 4.93, "O": -2.36, "Si": 3.54, "Zr": 5.05}}, "run_times": ["r²SCAN+rVV10 relaxation, perturbation theory with a field and Allen–Feldman sums in our DFT code (101 atoms): 545 s on 16 vCPUs (AMD EPYC)."]}